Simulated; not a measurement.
{"formula": "TaAl", "space_group": "P2_1/m", "property": "Bader charges", "method": {"name": "r²SCAN, with Bader's analysis of the density", "program": "our DFT code", "known_error": "In our tests on over 100 crystals, our DFT code's and VASP's mean charges of an element differed by 0.01 e in the median, and by about 0.3 e at most, in perchlorates, where our DFT code's match a calculation with all the electrons."}, "notes": ["A Bader charge is not an oxidation state: in a salt it's usually smaller, and in an alloy it also counts how the atoms share the space.", "Our own script averages the atoms' charges, and gives any maximum of the density on a bond between two like atoms of a non-metal or metalloid to those atoms.", "Electrons between the atoms, as in an electride, count as an atom's unless the density has a maximum there.", "The values leave out spin–orbit coupling."], "values": {"mean_charges_e": {"Ta": -0.22, "Al": 0.22}, "mean_basin_volumes_Å3": {"Ta": 19.6, "Al": 13.6}}, "structure": {"cell": {"a": 2.885, "b": 4.503, "c": 5.146, "beta": 97.8}, "sites": [["Ta", "2e", 0.0923, 0.25, 0.3473], ["Al", "2e", 0.4935, 0.25, 0.8521]], "relaxed_in": "r²SCAN", "starting_structure": "a calculated one from the Alexandria database"}, "ground_state": {"method": "r²SCAN", "program": "our DFT code", "energy_above_hull_meV_per_atom": 53, "magnetic_order": "none"}, "run_times": {"this_property": ["Our DFT code, r²SCAN single point with Bader charges (4 atoms, 3,240 k-points): 11 s on 16 vCPUs (Intel Xeon)."]}}